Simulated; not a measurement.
{"formula": "HfSiO4", "space_group": "I4_1/amd", "property": "band gap under pressure", "method": {"name": "r²SCAN, from cells of slightly less and more volume with the shape and atoms relaxed, at 0 K", "program": "dft", "known_error": "In our tests of r²SCAN on nine mostly stiff crystals without moments, the gap's dE/d ln V was on average 1.0 eV from the measured one and its dE/dP 7 meV per GPa, though a soft crystal's error per GPa can be many times that."}, "notes": ["The slopes leave out spin–orbit coupling, which can change them.", "The remaining notes are on the crystal's structure and ground state.", "The gap in r²SCAN is typically 20 to 30% too narrow, by our tests."], "values": {"gap_slope_with_pressure_meV_per_GPa": 24.7, "gap_slope_with_log_volume_eV": -5.82, "least_direct_gap_slope_with_log_volume_eV": -7.1, "hydrostatic_bulk_modulus_GPa": 235}, "structure": {"origin_choice": 2, "cell": {"a": 6.582, "c": 5.971}, "sites": [["Hf", "4a", 0, 0.75, 0.125], ["Si", "4b", 0, 0.25, 0.375], ["O", "16h", 0, 0.0654, 0.1949]], "relaxed_in": "r²SCAN", "starting_structure": "a measured one from the Crystallography Open Database"}, "ground_state": {"method": "r²SCAN", "program": "dft", "energy_above_hull_meV_per_atom": 0, "band_gap_eV": 6.0, "band_gap_with_spin_orbit_eV": 5.99, "magnetic_order": "none"}, "notes_on_the_results": {"notes": ["With 2% less and more volume (steps of 0.02 in ln V), and the shape and atoms relaxed, the pressure changes by +4.93 and −4.47 GPa, which is a bulk modulus of 235 GPa. Each 1% of volume changes a by 0.39% and c by 0.22%.", "The r²SCAN gap changes by +116 meV when squeezed and by −116 meV when stretched, so dE/d ln V is −5.82 eV and dE/dP is 24.7 meV per GPa.", "The least direct gap changes by +142 meV when squeezed and by −142 meV when stretched, so its dE/d ln V is −7.10 eV and its dE/dP is 30.2 meV per GPa."]}, "run_times": {"this_property": ["r²SCAN relaxation in a fixed cell, 5 runs (12 atoms, 7×7×7 k-mesh): from 4 s (1 step) to 27 s (4 steps) on 16 vCPUs (AMD EPYC), summing to 72 s.", "r²SCAN single point with band energies, 3 runs (12 atoms): from 4 s (4×4×4 k-mesh, bands at 39 k-points) to 5 s (4×4×4 k-mesh, bands at 41 k-points) on 4 vCPUs (AMD EPYC), summing to 14 s.", "Together these used 20 vCPU-minutes."]}}